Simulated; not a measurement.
{"step": "TiI4* + SiI3* → TiI3* + SiI4*", "face": "C49-TiSi₂(021)", "about": "Part of a network of reactions for the thermal atomic layer deposition of TiSi2 on itself. The slab was cut from the crystal at rev-vdW-DF2's lattice (a = 3.537, b = 13.585, c = 3.572 Å), and is 8.6 Å thick, with its lowest 56% of atoms held and Si outermost. In rev-vdW-DF2 it had the lowest surface energy, by only 0.1%, of 34 endings of 9 low-index faces that aren't polar, each in its smallest cell, at chemical potentials midway between those of the film's equilibria with its two neighbouring solids. In rev-vdW-DF2's tests of this slab with Cl, CO and an adatom, a finer k-mesh than the energies' moved an energy of adsorption by up to 0.010 eV (0.7%), a wider cell (where the site was the same) by 0.01 eV (0.8%), and more held layers by 0.04 eV (3.3%), where the percentages are of those energies' mean size. By rev-vdW-DF2's static energies this ending would take up more Si even at the film's Si-poor limit, so a lone fragment here binds to a face that would probably be partly covered. The solid TiSi2 of a cycle's reactions is the usual form, against which this one's static energy is -0.015 eV an atom in rev-vdW-DF2. The film is taken to be this form of the crystal, though it may grow in another, or be amorphous.", "method": "Plane-wave PAW DFT in our DFT code. rev-vdW-DF2 made the structures and vibrations, from starts that learned potentials proposed, and r²SCAN+rVV10, optB88-vdW and RPBE are single points on those structures. optB88-vdW is close kin to rev-vdW-DF2, so their agreement shows little, and RPBE has no dispersion, so it binds large fragments too weakly. A star marks what is adsorbed. Each fragment is alone in its cell on a clean face, where a film that grows is crowded and rough. Energies are electronic, with no zero-point energy unless they say so. The slab is Ti30Si60, with its lowest 50 atoms held, in a cell of 1.36 nm² by 25 Å, with a dipole correction. Its k-mesh is 2×2 shifted for structures and 3×3 for energies, which are extrapolated from a Gaussian smearing of 0.2 eV. Each energy had a search for lower electronic states. rev-vdW-DF2's also tested for a magnet, and the other methods have spin only where it found one. Wavenumbers are with the slab held still, so by the reduced mass the stretch of a bond to one of its atoms is too low, by up to about half where that atom is much the lighter. Reactants and products are each at their lowest found, and apart, from runs that aren't among those timed here. For a metal complex that any cycle doses, a whole silane, H2, O2, O3 and N2O, that is only among the forms in which it lands from the gas. Atoms count as bonded within 1.22 times the sum of their covalent radii plus 0.1 Å, and hollows of different stacking aren't told apart.", "search": "The learned potential PET-MAD began 18 scans and 40 guesses with the bonds half made, and refined the lowest, which it also tried at 24 other places. Another learned potential climbed from 32 copies of the lowest tops. DFT tried 2 of the lowest paths, and a lower one may exist. Moves between sites and conformers are taken to be faster than the step. One calculator jumped between all these structures, which is the likely cause of any warning on its trajectory's energy.", "known_errors": ["Against 15 barriers of small molecules on Ru, Rh, Ir and NiAl, derived from measurements (three are those of functionals that match molecular beams, one of them RPBE), the mean absolute error was 0.41 eV (46% of the mean size) in rev-vdW-DF2, 0.50 (55%) in r²SCAN+rVV10, 0.35 (39%) in optB88-vdW and 0.16 (18%) in RPBE. On average rev-vdW-DF2 put the 7 from the gas 0.56 eV (77%) too low, the 5 splittings on the surface 0.29 eV (31%) too low and the 3 recombinations 0.28 eV (22%) too high. In rev-vdW-DF2, 29 differences between them of over 0.2 eV (0.87 on average) were 58% off, and 86% had the right sign. So rev-vdW-DF2 missed our pass mark (0.2 eV and 25%, with differences under 50% off and 85% right in sign). RPBE met it. Trends between faces are barely tested. No measured case had a halogen, a precursor or a large ligand, or was on Mo or a silicide.", "In all 26 whole reactions that were checked against tabulated enthalpies (of metal halides, carbonyls and RuO₄), all four methods put the way from the gaseous precursor to the film too far uphill, by a mean 1.6 to 1.9 eV a molecule (47% to 57% of the mean size). Their spread doesn't show this error, and how it's shared among the steps is unknown.", "A random 162 steps were searched again on PET-MAD alone, about three times as hard and from another seed. In rev-vdW-DF2 its top was over 0.1 eV lower (about 14% of a typical barrier) in 24, and that much higher in 11. Only 10 of the lower ones were converged saddles that lead to the products, and those were at most 0.5 eV lower.", "As a test of the program alone, VASP made r²SCAN+rVV10 single points on the same structures for 1099 steps of smaller fragments without spin. Its barriers differed from our DFT code's by a mean 0.004 eV (0.6% of their mean size), and by at most 0.03."], "outcome": "The top is a saddle that was converged on DFT's forces, with a negative curvature along its mode. DFT relaxations from its two sides gave the structures before and after it. Those could stop at 0.05 eV/Å, so either may be a shelf and no true minimum.", "top_above_the_reactants_eV": {"rev-vdW-DF2": 0.72, "r²SCAN+rVV10": 0.69, "optB88-vdW": 0.63, "RPBE": 0.73, "range": "0.10 eV, 14% of their mean size (0.09 eV without RPBE)"}, "rates": {"about": "By transition-state theory, at kT/h over the highest in free energy of the top and the two sides, with no tunnelling, diffusion or count of equivalent paths. Where two fragments meet, a constant is per site, and is to be multiplied by both coverages. The adsorbate's atoms vibrate harmonically on a rigid slab, with imaginary modes and those under 50 cm⁻¹ raised to that, which understates the entropy of what is loosely bound.", "°C": [200, 300, 400], "backward": {"rev-vdW-DF2_zero_point_change_to_the_top_eV": -0.02, "rev-vdW-DF2_prefactor_over_the_top_at_300_°C_per_s": "2.9e+12", "log10_rate_constant_per_s": {"rev-vdW-DF2": [13.0, 13.1, 13.1], "r²SCAN+rVV10": [13.0, 13.1, 13.1], "optB88-vdW": [13.0, 13.1, 13.1], "RPBE": [8.4, 9.1, 9.6], "range": [4.6, 4.0, 3.5], "range_without_RPBE": [0.0, 0.0, 0.0]}}}, "in_rev-vdW-DF2": {"apart": {"TiI4*": "Ti to 2 Si and 1 Ti; I to 1 Si and 2 Ti (×2); I to 1 Si (×2)", "SiI3*": "I to 1 Si and 1 Ti; Si to 1 Si and 1 Ti; I to 1 Si and 2 Ti", "TiI3*": "Ti to 3 Si and 3 Ti; I to 1 Ti (×3)", "SiI4*": "no bond to the slab"}, "along_the_path": {"before": {"eV_against_the_top_on_the_structures_mesh": -0.09, "parting_Ti1–I3_Å": 2.81, "forming_I3–Si7_Å": 4.74, "bonded": "Ti to 2 Si; I to 1 Ti (×2); I to 1 Si (×2); I to 1 Si and 1 Ti; Si to 1 Si"}, "top": {"eV_against_the_top_on_the_structures_mesh": 0.0, "parting_Ti1–I3_Å": 3.04, "forming_I3–Si7_Å": 3.75, "bonded": "Ti to 2 Si; I to 1 Ti (×2); I to 1 Si; I to 1 Si and 1 Ti; Si to 1 Si"}, "after": {"eV_against_the_top_on_the_structures_mesh": -0.81, "parting_Ti1–I3_Å": 4.55, "forming_I3–Si7_Å": 2.49, "bonded": "Ti to 3 Si and 3 Ti; I to 1 Ti (×3); I to 1 Si and 1 Ti; Si to 1 Si"}}, "at_the_top": {"bonds_to_the_slab_Å": {"Ti1–Si(s)": [2.54, 2.61], "I2–Ti(s)": [2.94], "I3–Si(s)": [2.92], "I5–Ti(s)": [3.11], "I6–Si(s)": [2.68], "I6–Ti(s)": [2.95], "Si7–Si(s)": [2.37]}, "own_bonds_Å": {"Ti1–I2": 2.82, "Ti1–I3": 3.04, "Ti1–I4": 2.69, "Ti1–I5": 2.77, "I6–Si7": 2.78, "Si7–I8": 2.5, "Si7–I9": 2.48}, "bader_charge_e": -0.73, "bader_charges_e": {"Ti1": 1.37, "I2": -0.46, "I3": -0.39, "I4": -0.45, "I5": -0.48, "I6": -0.32, "Si7": 0.78, "I8": -0.38, "I9": -0.39}, "work_function_eV": {"clean": 4.95, "with_it": 4.77}, "d_band_centre_of_the_bonded_atoms_when_clean_eV": 1.01, "largest_move_of_a_slab_atom_Å": 0.42, "wavenumbers_cm-1": "14i 19 27 30 36 37 43 46 48 51 59 63 71 73 76 79 84 85 96 100 107 174 197 218 236 338 351", "structure_Å": "Ti1 0.00 0.00 1.49; I2 -0.60 2.72 1.94; I3 1.14 -2.74 2.13; I4 -2.19 -0.89 2.77; I5 2.56 0.76 2.23; I6 7.26 -4.98 1.62; Si7 4.67 -3.96 1.80; I8 3.66 -5.76 3.20; I9 5.26 -2.01 3.22; Si(s) 0.97 -1.35 -0.43; Si(s) -1.66 0.80 -0.36; Ti(s) 0.13 2.94 -0.90; Ti(s) 2.76 0.64 -0.87; Ti(s) 8.13 -4.00 -1.02; Si(s) 6.30 -6.17 -0.58; Si(s) 3.79 -3.74 -0.39"}}, "notes": ["SiI4* is taken as it lands from the gas, with no full bond from its Si to the slab. A form with one may be much lower, and may be the one in which it lands on another face.", "Past the top further bonds part, to give TiI3* + SiI3* + I*, so the path doesn't end at the equation's products, and any backward rate follows only from detailed balance. ", "In rev-vdW-DF2, r²SCAN+rVV10, optB88-vdW the top lies below the reactants or the products, so the barrier is only the rise to the higher of those."], "doubts": ["Some of these results are doubtful; see the notes after them."], "notes_on_the_results": {"doubts": ["TiI4* moves an atom of the slab by 1.38 Å, so it doesn't simply lie on the face as that was cut."]}, "run_times": ["a search for a fragment's poses with the learned potential PET-MAD (95 atoms): 1,174 s on 16 vCPUs (AMD EPYC).", "a search for a step's saddles with the learned potential PET-MAD (99 atoms): 1,688 s on 16 vCPUs (Intel Xeon).", "rev-vdW-DF2 search for a saddle and its ends in our DFT code, with the learned potential PET-MAD choosing the steps, 2 runs (99 atoms): 367 to 7,975 s each on 16 vCPUs (AMD EPYC, Intel Xeon).", "rev-vdW-DF2 relaxation of a slab in our DFT code (90 atoms): 52 s on 16 vCPUs (Intel Xeon).", "rev-vdW-DF2 single point on a slab in our DFT code, with a search for lower electronic states, 3 runs (90 to 99 atoms): 31 to 630 s each on 16 vCPUs (AMD EPYC, Intel Xeon).", "r²SCAN+rVV10 single point on a slab in our DFT code, with a search for lower electronic states, 2 runs (90 to 99 atoms): 119 to 149 s each on 16 vCPUs (AMD EPYC).", "optB88-vdW single point on a slab in our DFT code, with a search for lower electronic states, 2 runs (90 to 99 atoms): 33 to 182 s each on 16 vCPUs (AMD EPYC, Intel Xeon).", "RPBE single point on a slab in our DFT code, with a search for lower electronic states, 2 runs (90 to 99 atoms): 44 to 264 s each on 16 vCPUs (AMD EPYC, Intel Xeon).", "searches for saddles and their ends with a learned potential, and not DFT (99 atoms): 17 s on one shared H100.", "rev-vdW-DF2 force constants of an adsorbate by finite differences in our DFT code, 2 runs (99 atoms): 708 to 802 s each on 16 vCPUs (Intel Xeon)."]}